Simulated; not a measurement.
{"formula": "Re", "space_group": "P6_3/mmc", "property": "the elastic constants, and the bulk, shear and Young's moduli", "method": {"name": "small strains, starting from the crystal as relaxed in RPBE", "program": "our DFT code", "run_in": "RPBE", "as_run": ["Our DFT code strained the relaxed crystal, in RPBE."], "in_general": "The cell is strained slightly along each independent direction, its atoms are relaxed, and the elastic constants are read from the stresses, in the ground state's own method and magnetic order. The moduli are Hill's means for a dense polycrystal at 0 K. They say how a perfect crystal gives at first, and nothing of when it yields or breaks. Our DFT code, VASP or ABINIT gives the forces and stresses, and our own scripts fit the constants to them. Outside our DFT code they also relax the atoms, and they correct VASP's stress for its cutoff."}, "notes": ["Our DFT code strained the relaxed crystal, in RPBE."], "values": {"bulk_modulus_in_GPa": 356, "shear_modulus_in_GPa": 169, "Young's_modulus_in_GPa": 439}, "structure": {"cell": {"a": 2.784, "c": 4.501}, "sites": [["Re", "2c", "1/3", "2/3", 0.25]], "relaxed_in": "RPBE", "starting_structure": "a measured one from the Crystallography Open Database"}, "notes_on_the_results": {"notes": ["Elastic constants in GPa (atoms relaxed under strains of about 2%, x along a and y in the plane of a and b): C₁₁ = 597, C₁₂ = 263, C₁₃ = 208, C₃₃ = 649, C₄₄ = 150.", "A polycrystal, by Hill's mean: bulk modulus 356 GPa, shear modulus 169 GPa, Young's modulus 439 GPa, Poisson's ratio 0.29."]}, "run_times": {"this_calculation": ["Our DFT code, RPBE relaxation in a fixed cell for the elastic constants, 2 runs (2 atoms, 15,138 k-points, 1 step): 5 to 10 s each on 4 vCPUs.", "Our DFT code, RPBE relaxation in a fixed cell for the elastic constants, 2 runs (2 atoms, 15,138 k-points): 14 s (3 steps) and 36 s (7 steps) on 16 vCPUs (AMD EPYC).", "Together these used 14 vCPU-minutes."]}}